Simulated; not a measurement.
{"series": "Al(EtCp)I2* (EtCp is ethylcyclopentadienyl, C7H9), on the clean faces of conductors", "what_changes": "the face", "about": "These values are gathered from the members' own records, and the series may have further members that aren't given here. A pair of members is compared in the methods that have both. The methods disagree on it if two put it in opposite orders, each by more than any stated margin, and it's otherwise too close to tell if one is within that margin. Signs are counted likewise. A percentage is null where the mean size is within the margin. Agreement between methods doesn't show that they're right.", "quantities": [{"quantity": "the energy of Al(EtCp)I2(g) → Al(EtCp)I2*, in eV", "methods_and_checks": ["Plane-wave PAW DFT. rev-vdW-DF2 made the structures and vibrations, from starts that learned potentials proposed, and r²SCAN+rVV10, optB88-vdW and RPBE are single points on those structures. optB88-vdW is close kin to rev-vdW-DF2, so their agreement shows little, and RPBE has no dispersion, so it binds large fragments too weakly. A star marks what is adsorbed. Each fragment is alone in its cell on a clean face, where a film that grows is crowded and rough. Energies are electronic, with no zero-point energy unless they say so. Against 9 binding energies of H, O and small molecules on Ru, Rh and Ir, derived from measurements, the mean absolute error was 0.33 eV (29% of the mean size) in rev-vdW-DF2, 0.49 (43%) in r²SCAN+rVV10, 0.33 (29%) in optB88-vdW and 0.29 (25%) in RPBE. In rev-vdW-DF2, all of them were too strong. RPBE's error is mostly that of NH₃ and two alkanes, which it binds too weakly or not at all. In rev-vdW-DF2, 7 differences between them of over 0.2 eV (0.61 on average) were 25% off, and 100% had the right sign. So rev-vdW-DF2 missed our pass mark (0.2 eV and 25%, with differences under 50% off and 85% right in sign). Trends between faces are barely tested. No measured case had a halogen, a precursor or a large ligand, or was on Mo or a compound. In all 26 whole reactions that were checked against tabulated enthalpies (of metal halides, carbonyls and RuO₄), all four methods put the way from the gaseous precursor to the film too far uphill, by a mean 1.6 to 1.9 eV a molecule (47% to 57% of the mean size). Their spread doesn't show this error, and how it's shared among the steps is unknown."], "members": [{"member": "CoAl(110)", "note": "It is 0.51 eV higher in rev-vdW-DF2 in the lowest pose found with no bond past the usual limit. It has a ring that lies on the slab, and holds its Al by only one carbon, so it's well on the way to splitting. In DFT 1 of its 5 starts didn't stay whole, and the lowest of those became Al(EtCp)I* + I*, so this minimum may be a high and short-lived one, whose energy is no guide to how strongly the face binds it.", "rev-vdW-DF2": -4.11, "r²SCAN+rVV10": -4.62, "optB88-vdW": -3.84, "RPBE": -1.69}, {"member": "IrAl(110)", "note": "It has a ring that lies on the slab, and holds its Al by only one carbon, so it's well on the way to splitting.", "rev-vdW-DF2": -3.66, "r²SCAN+rVV10": -4.14, "optB88-vdW": -3.45, "RPBE": -1.53}, {"member": "Ni₂Al₃(10-11)", "note": "It has a ring that lies on the slab, and holds its Al by only one carbon, so it's well on the way to splitting. In DFT 1 of its 5 starts didn't stay whole, and the lowest of those became Al(EtCp)I* + I*, so this minimum may be a high and short-lived one, whose energy is no guide to how strongly the face binds it.", "rev-vdW-DF2": -2.92, "r²SCAN+rVV10": -2.86, "optB88-vdW": -3.03, "RPBE": -1.22}], "agreement": {"margin": 0.05, "all methods but RPBE": {"on_each_member's_sign": {"agree": 3, "disagree": 0}, "on_each_pair's_order": {"agree": 3, "disagree": 0}}, "all methods": {"on_each_member's_sign": {"agree": 3, "disagree": 0}, "on_each_pair's_order": {"agree": 3, "disagree": 0}}, "r²SCAN+rVV10 against rev-vdW-DF2": {"on_each_member's_sign": {"agree": 3, "disagree": 0}, "on_each_pair's_order": {"agree": 3, "disagree": 0}, "mean_difference": -0.31, "mean_absolute_difference_as_percent_of_the_mean_size": 9.8, "mean_absolute_difference_in_changes_between_members_as_percent_of_their_mean_size": 47.9}, "optB88-vdW against rev-vdW-DF2": {"on_each_member's_sign": {"agree": 3, "disagree": 0}, "on_each_pair's_order": {"agree": 3, "disagree": 0}, "mean_difference": 0.123, "mean_absolute_difference_as_percent_of_the_mean_size": 5.5, "mean_absolute_difference_in_changes_between_members_as_percent_of_their_mean_size": 31.9}, "RPBE against rev-vdW-DF2": {"on_each_member's_sign": {"agree": 3, "disagree": 0}, "on_each_pair's_order": {"agree": 3, "disagree": 0}, "mean_difference": 2.08, "mean_absolute_difference_as_percent_of_the_mean_size": 58.5, "mean_absolute_difference_in_changes_between_members_as_percent_of_their_mean_size": 60.5}}}]}